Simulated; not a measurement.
{"formula": "C15H15NSe2", "space_group": "P-1", "property": "point defect", "of": {"defect": "Se vacancy", "site": ["Se", "2i", 0.2927, 0.6931, 0.331]}, "method": {"name": "r²SCAN+rVV10 supercell at one k-point, searched from several starting structures in PBEsol, corrected for its size, and set against HSE06's band edges", "program": "VASP 6.6.1, with our DFT code for the band edges and the permittivity, and pydefect 0.10.1 for the correction", "known_error": "Seven anion vacancies' levels were 0.6 eV from measured ones on average; formation energies were 0.5 eV off for Schottky and Frenkel pairs, nearly all in halides, and a like calculation of neutral oxygen vacancies was 0.8 eV off."}, "notes": ["Charges from +2 to −2 were calculated, in a supercell of 132 atoms whose images lie 10.2 Å apart. There, at one mean-value k-point, away from Γ, VASP relaxed 18 defect structures with PBEsol, and then, with r²SCAN+rVV10, the best at each charge that the defect held. A relaxation stops, often at its first step in the second functional, once it is predicted to gain under 4 meV more in the first or 8 meV in the second, and that gain is counted. One that runs out of steps may have up to 50 meV left. The size correction (after Kumagai and Oba) uses a static permittivity of 2.8 to 3.9 by axis.", "The remaining notes are on the crystal's structure and ground state.", "In a crystal of molecules, the gap in r²SCAN+rVV10 was typically 35 to 45% narrower than by G₀W₀ in our tests."], "caution": "Some of these results are doubtful; see the notes after them.", "structure": {"cell": {"a": 8.255, "b": 8.909, "c": 9.431, "alpha": 100.81, "beta": 90.06, "gamma": 107.46}, "sites": [["C", "2i", 0.0309, 0.3075, 0.1074], ["C", "2i", 0.037, 0.25, 0.683], ["C", "2i", 0.1251, 0.7986, 0.4089], ["C", "2i", 0.1217, 0.14, 0.6998], ["C", "2i", 0.16, 0.2612, 0.1856], ["C", "2i", 0.1851, 0.4888, 0.3989], ["C", "2i", 0.2065, 0.1264, 0.1227], ["C", "2i", 0.2355, 0.349, 0.3225], ["C", "2i", 0.2478, 0.4597, 0.8199], ["C", "2i", 0.2799, 0.1973, 0.7749], ["C", "2i", 0.3037, 0.6325, 0.8963], ["C", "2i", 0.3242, 0.0767, 0.1917], ["C", "2i", 0.3453, 0.3595, 0.835], ["C", "2i", 0.3536, 0.2973, 0.3908], ["C", "2i", 0.398, 0.1625, 0.327], ["H", "2i", 0.0192, 0.2553, -0.0078], ["H", "2i", 0.05, 0.4705, 0.3788], ["H", "2i", 0.0568, 0.4372, 0.125], ["H", "2i", 0.0652, 0.0135, 0.6542], ["H", "2i", 0.1007, 0.7665, 0.5151], ["H", "2i", 0.1502, 0.0595, 0.0168], ["H", "2i", 0.1884, 0.9273, 0.4253], ["H", "2i", 0.2186, 0.5144, 0.5146], ["H", "2i", 0.2734, 0.6415, 1.0102], ["H", "2i", 0.3509, 0.1156, 0.7876], ["H", "2i", 0.3574, 0.9716, 0.1389], ["H", "2i", 0.4093, 0.3623, 0.4975], ["H", "2i", 0.4408, 0.6867, 0.8935], ["H", "2i", 0.469, 0.4074, 0.8931], ["H", "2i", 0.4893, 0.1259, 0.3842], ["N", "2i", 0.0992, 0.4052, 0.7436], ["Se", "2i", 0.1986, 0.7715, 0.8175], ["Se", "2i", 0.2927, 0.6931, 0.331]], "relaxed_in": "r²SCAN+rVV10", "starting_structure": "a measured one from the Crystallography Open Database"}, "values": {"host_band_gap_eV": 3.8, "stable_charges": [0], "transition_levels": [], "formation_energy_with_fermi_level_at_valence_band_top_eV": {"0": 0.12, "-1": 4.42, "-2": 8.16}, "formation_energy_with_fermi_level_in_mid_gap_eV": 0.12, "growth_for_these_energies": {"chemical_potentials_from_elements_at_0_K_eV": {"Se": -0.12}, "in_equilibrium_with": ["the phases into which the crystal would decompose, in its place", "elemental C", "solid CH₄ from the Materials Project", "solid NH₃ from the Materials Project", "solid (NH₄)₂Se₅ (structure by analogy)"]}}, "ground_state": {"method": "r²SCAN+rVV10", "program": "our DFT code", "energy_above_hull_meV_per_atom": 176, "magnetic_order": "none"}, "notes_on_the_results": {"notes": ["Aligned by the mean electrostatic potential, HSE06's valence-band top lies 0.46 eV below r²SCAN+rVV10's, and its conduction-band bottom 0.43 eV above r²SCAN+rVV10's, whose gap is 2.92 eV with the supercell's settings. Unless it is said below, a deep level stays put while those edges move, so its depth changes by that edge's shift.", "The defect is neutral at every Fermi level, with no level in the gap. No negative state was found to be stable in the gap (though the crossing (0/−2) lies only 0.22 eV inside the conduction band).", "At a charge of 0, one H atom nearby moves 3.0 Å, into the empty site, and then has 1 C at 1.10 Å, while 3 other H atoms move 1.6 to 2.0 Å towards the site, and two C have formed a bond of 1.56 Å.", "At a charge of −2 it or the atoms near it can rearrange, but the best such structure that was found misses being stable by 0.45 eV where it comes nearest: one H atom nearby moves 1.5 Å towards the site, and then has 1 C at 1.08 Å.", "By these energies the crystal can't form from H₂ and N₂ at 1000 K and 1 bar (−0.71 eV for H and −1.03 eV for N), so, of the growths that its competing phases allow, the one that needs the least of those gases is taken, whether or not it is the best. These energies put the crystal 176 meV per atom above its competing phases of other formulas, so it is taken as level with them, which narrows the chemical potentials' range or fixes them.", "At a charge of −2 at least one starting structure didn't settle, or rearranged the whole cell, and is left out. It didn't settle on every site, so a lower one may have been missed.", "With the Fermi level at the valence-band top, the formation energy is 4.41 eV at a charge of +2 and 2.05 eV at +1. By these runs those charges are never stable, and in a larger cell the defect may not keep them.", "No growth is in equilibrium with so unstable a crystal. Its own atoms' chemical potentials are on average 0.18 eV higher than those that are used, and one element's may be many times that, which would shift the formation energies, but not the levels.", "The size correction reaches 2.0 eV, so the energy at a charge of −2 is less sure. Only the nearest neighbours are listed, so longer bonds may be left out. HSE06 often makes so wide a gap too narrow, by a few tenths of an eV or, in the widest, by over 2 eV, so levels may lie further from one edge or both than is given, and one just inside the true gap may be missed. The edges' error also passes into the formation energies of charged states, and of those with a shallow or localised carrier."]}, "run_times": {"this_property": ["Our DFT code, r²SCAN single point, 2 runs (66 atoms): 17 s (18 k-points) and 37 s (64 k-points) on 16 vCPUs (Intel Xeon).", "Our DFT code, r²SCAN single point with band energies, 3 runs (66 atoms): from 22 s (18 k-points, bands at 31 k-points) to 30 s (36 k-points, bands at 4 k-points) on 16 vCPUs, summing to 77 s.", "Our DFT code, HSE06 single point with band energies (66 atoms, 18 k-points, bands at 5 k-points): 11 min on 32 vCPUs (Intel Xeon).", "Our DFT code, r²SCAN DFPT Γ-point phonons, permittivity and Born charges with their ground state (66 atoms, 18 k-points, further k-points of its own for the field's response): 5.4 min on 16 vCPUs (Intel Xeon).", "pydefect, finite-size charge corrections, 18 runs: 2 to 4 s each on 4 vCPUs, summing to 46 s.", "Its runs, timed or not, include those on the perfect crystal, and any on an element, but not those behind its hull of competing phases."]}}